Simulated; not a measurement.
{"step": "SiHI2* → SiI2* + H*", "face": "hexagonal MoSi₂(10-11)", "about": "Part of a network of reactions for the thermal atomic layer deposition of MoSi2 on itself. The slab was cut from the crystal at rev-vdW-DF2's lattice (a = 4.612, c = 6.600 Å), and is 6.8 Å thick, with its lowest 45% of atoms held and Si outermost. In rev-vdW-DF2 it had the lowest surface energy, by only 0.7%, of 24 endings of 6 low-index faces that aren't polar, each in its smallest cell, at chemical potentials midway between those of the film's equilibria with its two neighbouring solids. In rev-vdW-DF2's tests of this slab with Cl, CO and an adatom, a finer k-mesh than the energies' moved an energy of adsorption by up to 0.02 eV (1.5%), a wider cell (where the site was the same) by 0.02 eV (1.3%), and more held layers by 0.03 eV (2.0%), where the percentages are of those energies' mean size. The solid MoSi2 of a cycle's reactions is the usual form, against which this one's static energy is +0.028 eV an atom in rev-vdW-DF2. The film is taken to be this form of the crystal, though it may grow in another, or be amorphous.", "method": "Plane-wave PAW DFT in our DFT code. rev-vdW-DF2 made the structures and vibrations, from starts that learned potentials proposed, and r²SCAN+rVV10, optB88-vdW and RPBE are single points on those structures. optB88-vdW is close kin to rev-vdW-DF2, so their agreement shows little, and RPBE has no dispersion, so it binds large fragments too weakly. A star marks what is adsorbed. Each fragment is alone in its cell on a clean face, where a film that grows is crowded and rough. Energies are electronic, with no zero-point energy unless they say so. The slab is Mo18Si42, with its lowest 27 atoms held, in a cell of 1.07 nm² by 22.5 Å, with a dipole correction. Its k-mesh is 2×2 shifted for structures and 3×3 for energies, which are extrapolated from a Gaussian smearing of 0.2 eV. Each energy had a search for lower electronic states. rev-vdW-DF2's also tested for a magnet, and the other methods have spin only where it found one. Wavenumbers are with the slab held still, so by the reduced mass the stretch of a bond to one of its atoms is too low, by up to about half where that atom is much the lighter. Reactants and products are each at their lowest found, and apart, from runs that aren't among those timed here. Atoms count as bonded within 1.22 times the sum of their covalent radii plus 0.1 Å, and hollows of different stacking aren't told apart.", "search": "The learned potential PET-MAD began 18 scans and 40 guesses with the bonds half made, and refined the lowest, which it also tried at 24 other places. Another learned potential climbed from 32 copies of the lowest tops. DFT tried 2 of the lowest paths, and a lower one may exist. Moves between sites and conformers are taken to be faster than the step. One calculator jumped between all these structures, which is the likely cause of any warning on its trajectory's energy.", "known_errors": ["Against 15 barriers of small molecules on Ru, Rh, Ir and NiAl, derived from measurements (three are those of functionals that match molecular beams, one of them RPBE), the mean absolute error was 0.41 eV (46% of the mean size) in rev-vdW-DF2, 0.50 (55%) in r²SCAN+rVV10, 0.35 (39%) in optB88-vdW and 0.16 (18%) in RPBE. On average rev-vdW-DF2 put the 7 from the gas 0.56 eV (77%) too low, the 5 splittings on the surface 0.29 eV (31%) too low and the 3 recombinations 0.28 eV (22%) too high. In rev-vdW-DF2, 29 differences between them of over 0.2 eV (0.87 on average) were 58% off, and 86% had the right sign. So rev-vdW-DF2 missed our pass mark (0.2 eV and 25%, with differences under 50% off and 85% right in sign). RPBE met it. Trends between faces are barely tested. No measured case had a halogen, a precursor or a large ligand, or was on Mo or a silicide.", "A random 162 steps were searched again on PET-MAD alone, about three times as hard and from another seed. In rev-vdW-DF2 its top was over 0.1 eV lower (about 14% of a typical barrier) in 24, and that much higher in 11. Only 10 of the lower ones were converged saddles that lead to the products, and those were at most 0.5 eV lower.", "As a test of the program alone, VASP made r²SCAN+rVV10 single points on the same structures for 1099 steps of smaller fragments without spin. Its barriers differed from our DFT code's by a mean 0.004 eV (0.6% of their mean size), and by at most 0.03."], "outcome": "The top is a saddle that was converged on DFT's forces, with a negative curvature along its mode. DFT relaxations from its two sides gave the structures before and after it. Those could stop at 0.05 eV/Å, so either may be a shelf and no true minimum.", "top_above_the_reactants_eV": {"rev-vdW-DF2": 0.14, "r²SCAN+rVV10": 0.27, "optB88-vdW": 0.2, "RPBE": 0.08, "range": "0.19 eV, 110% of their mean size (0.13 eV without RPBE)"}, "rates": {"about": "By transition-state theory, at kT/h over the highest in free energy of the top and the two sides, with no tunnelling, diffusion or count of equivalent paths. Where two fragments meet, a constant is per site, and is to be multiplied by both coverages. The adsorbate's atoms vibrate harmonically on a rigid slab, with imaginary modes and those under 50 cm⁻¹ raised to that, which understates the entropy of what is loosely bound.", "°C": [200, 300, 400], "forward": {"rev-vdW-DF2_zero_point_change_to_the_top_eV": -0.07, "rev-vdW-DF2_prefactor_over_the_top_at_300_°C_per_s": "3.2e+12", "log10_rate_constant_per_s": {"rev-vdW-DF2": [11.7, 11.8, 12.0], "r²SCAN+rVV10": [10.3, 10.7, 11.0], "optB88-vdW": [11.1, 11.4, 11.6], "RPBE": [12.3, 12.4, 12.4], "range": [2.0, 1.7, 1.4], "range_without_RPBE": [1.4, 1.1, 1.0]}}, "backward": {"rev-vdW-DF2_zero_point_change_to_the_top_eV": -0.05, "rev-vdW-DF2_prefactor_over_the_top_at_300_°C_per_s": "3.1e+12", "log10_rate_constant_per_s": {"rev-vdW-DF2": [6.3, 7.4, 8.2], "r²SCAN+rVV10": [4.7, 6.1, 7.1], "optB88-vdW": [5.1, 6.5, 7.4], "RPBE": [6.0, 7.1, 8.0], "range": [1.6, 1.3, 1.1], "range_without_RPBE": [1.6, 1.3, 1.1]}}}, "in_rev-vdW-DF2": {"apart": {"SiHI2*": "Si to 1 Mo and 2 Si; I to 1 Mo and 1 Si", "H*": "H to 1 Mo and 1 Si", "SiI2*": "I to 1 Si; Si to 1 Mo and 1 Si"}, "along_the_path": {"before": {"eV_against_the_top_on_the_structures_mesh": -0.01, "parting_Si2–H3_Å": 1.67, "bonded": "Si to 2 Mo and 1 Si; H to 1 Mo; I to 1 Si"}, "top": {"eV_against_the_top_on_the_structures_mesh": 0.0, "parting_Si2–H3_Å": 1.77, "bonded": "Si to 2 Mo and 1 Si; H to 1 Mo; I to 1 Si"}, "after": {"eV_against_the_top_on_the_structures_mesh": -0.02, "parting_Si2–H3_Å": 2.11, "bonded": "Si to 2 Mo and 1 Si; H to 1 Mo and 1 Si; I to 1 Si"}}, "at_the_top": {"bonds_to_the_slab_Å": {"Si2–Mo(s)": [2.48, 2.66], "Si2–Si(s)": [2.56], "H3–Mo(s)": [1.96], "I4–Si(s)": [2.86]}, "own_bonds_Å": {"I1–Si2": 2.56, "Si2–H3": 1.77, "Si2–I4": 2.7}, "bader_charge_e": -0.42, "bader_charges_e": {"I1": -0.36, "Si2": 0.75, "H3": -0.48, "I4": -0.33}, "work_function_eV": {"clean": 5.07, "with_it": 4.87}, "d_band_centre_of_the_bonded_atoms_when_clean_eV": -0.19, "largest_move_of_a_slab_atom_Å": 0.64, "wavenumbers_cm-1": "29 39 45 71 84 96 168 255 264 355 873 1128", "structure_Å": "I1 0.00 0.00 2.55; Si2 -1.35 -1.03 0.63; H3 -2.79 -0.02 0.48; I4 -2.70 -2.74 2.23; Mo(s) -0.70 -2.01 -1.55; Mo(s) -2.09 0.81 -1.14; Si(s) 0.42 0.35 -0.61; Si(s) -2.87 -3.37 -0.55"}}, "doubts": ["Some of these results are doubtful; see the notes after them."], "notes_on_the_results": {"doubts": ["SiHI2* moves an atom of the slab by 0.89 Å, so it doesn't simply lie on the face as that was cut.", "SiI2* moves an atom of the slab by 0.87 Å, so it doesn't simply lie on the face as that was cut.", "On a rigid slab the saddle has no imaginary mode, so its lowest one is left out of the rates."]}, "run_times": ["a search for a fragment's poses with the learned potential PET-MAD (64 atoms): 254 s on 16 vCPUs (AMD EPYC).", "a search for a step's saddles with the learned potential PET-MAD (64 atoms): 574 s on 16 vCPUs (AMD EPYC).", "rev-vdW-DF2 search for a saddle and its ends in our DFT code, with the learned potential PET-MAD choosing the steps, 2 runs (64 atoms): 96 to 529 s each on 16 vCPUs (AMD EPYC).", "rev-vdW-DF2 relaxation of a slab in our DFT code (60 atoms): 35 s on 16 vCPUs (Intel Xeon).", "rev-vdW-DF2 single point on a slab in our DFT code, with a search for lower electronic states, 3 runs (60 to 64 atoms): 17 to 321 s each on 16 vCPUs (AMD EPYC, Intel Xeon).", "r²SCAN+rVV10 single point on a slab in our DFT code, with a search for lower electronic states, 2 runs (60 to 64 atoms): 61 to 378 s each on 16 vCPUs (AMD EPYC, Intel Xeon).", "optB88-vdW single point on a slab in our DFT code, with a search for lower electronic states, 2 runs (60 to 64 atoms): 101 to 111 s each on 16 vCPUs (Intel Xeon).", "RPBE single point on a slab in our DFT code, with a search for lower electronic states, 2 runs (60 to 64 atoms): 34 to 58 s each on 16 vCPUs (Intel Xeon).", "searches for saddles and their ends with a learned potential, and not DFT (64 atoms): 20 s on one shared H100.", "rev-vdW-DF2 force constants of an adsorbate by finite differences in our DFT code (64 atoms): 247 s on 16 vCPUs (Intel Xeon)."]}